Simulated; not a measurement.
{"formula": "EuFe2P2", "space_group": "I4/mmm", "property": "optical response and colour of a metal", "method": {"name": "r²SCAN", "program": "dft", "known_error": "In our tests on 21 metals, its reflectance near 633 nm missed the measured one by 4 percentage points in the median, but by 19 to 28 in copper, TiN and AuAl₂, and in an earlier test by 38 in VN."}, "notes": ["The spectrum is that of independent particles, without local fields or spin–orbit coupling. The free electrons' damping isn't calculated, but taken as 0.1 eV. The transitions between bands are smeared by 0.1 eV, and their lifetimes, which would smooth peaks and dips, are left out.", "A reflectance is a flat surface's at normal incidence, and the colour is that of its mirror reflection in daylight. They and ε are means over polarisations. The film is free-standing and has that mean ε, and the sunlight is AM1.5G. The sphere is far smaller than the wavelength, and a value for a range is a mean over photon energy.", "The remaining notes are on the crystal's structure and ground state.", "r²SCAN can make the volume of a compound of divalent Eu 5% too small.", "r²SCAN puts europium's filled 4f states too high, which often closes a gap.", "In square sheets of Fe in tetrahedra, r²SCAN gives moments that are too large, and often a gap. Real crystals with such sheets are mostly metals, with smaller moments or, as in FeSe and LiFeAs, no magnetic order.", "r²SCAN can give a metal moments that are too large, or that the real one lacks, and can choose the wrong order."], "caution": "Some of these results are doubtful; see the notes after them.", "values": {"unscreened_plasma_energy_of_free_electrons_eV": null, "polarisation_of_plasmon_and_onset": "none, as they are those of the mean ε", "lowest_plasmon_eV": null, "interband_onset_eV": null, "reflectance_percent": {"450 nm": 42, "550 nm": 53, "633 nm": 51, "650 nm": 51}, "permittivity_at_633_nm": {"ε1": 3.4, "ε2": 20}, "interband_ε2": {"0.5 eV": 46, "0.75 eV": 35, "1 eV": 22, "1.25 eV": 22, "1.5 eV": 23, "2 eV": 20, "3 eV": 9.6, "5 eV": 8.9}, "colour_CIELAB": {"L*": 77, "a*": -3, "b*": 9, "C*": 9}, "sunlight_absorbed_by_an_opaque_piece_percent": 49, "daylight_through_a_10_nm_film_percent": 26, "width_of_hyperbolic_range_eV": null, "absorption_of_a_small_sphere_in_water_um2_per_um3": {"400 to 700 nm": 19, "700 to 1350 nm": 5.3}, "mean_interband_ε2_from_800_to_2500_nm": 29}, "structure": {"cell": {"a": 3.811, "c": 11.41}, "sites": [["Eu", "2a", 0, 0, 0], ["Fe", "4d", 0, 0.5, 0.25], ["P", "4e", 0, 0, 0.3576]], "relaxed_in": "r²SCAN", "starting_structure": "a calculated one from the Materials Project"}, "ground_state": {"method": "r²SCAN", "program": "dft", "energy_above_hull_meV_per_atom": 0, "magnetic_order": "antiferromagnetic"}, "notes_on_the_results": {"notes": ["In this method it is a semimetal, whose few free carriers depend on how the Fermi level is smeared. Their plasma energy comes out about 1.1 eV (0.9 across c and 1.4 along c), which is too rough to count as a value, and the plasmon gets none either.", "Up to 8 eV, the mean ε₂ of the transitions between bands has a local peak of 9.2 at 5.2 eV. It is already over 1 at 0.3 eV, the lowest energy that is looked at, so no onset is given.", "At 633 nm, by axis, ε is 4.0 + 23i across c and 2.2 + 14i along c. Depending on the polarisation, the reflectance runs from 45 to 55%, a contrast of 9 points by the unrounded values.", "Between 0.5 and 5 eV, a small sphere of it in water absorbs with its most prominent peak at 3.76 eV, where its cross-section for each volume is 45 μm² per μm³ and ε is −1.0 + 4.4i for the polarisation that absorbs most. The sphere's plasmon needs ε₁ near −3.5 and a small ε₂.", "From 5.75 eV to 7.73 eV, ε₁ is negative for one polarisation and positive for another, and that is the widest of several such stretches. But to count as hyperbolic it has to be larger in size than ε₂ in both, and no such range is 0.05 eV wide. Within that stretch it comes nearest at 7.35 eV, where ε is 0.96 + 4.6i across c and −1.3 + 4.6i along c.", "These are the figures of the magnetic order that is given, and can change much with that order. The plasma energy and colour can be far off if the moments are false. Its magnetic order, with its orbitals, has less symmetry than the structure, and so adds to any difference between polarisations. Domains, or warmth, would average that part out. r²SCAN misplaces the f levels of Eu, so the transitions from or to them are unreliable.", "The order of its spins splits polarisations that the structure makes alike, so its contrast between polarisations and any hyperbolic range may owe something to that order, and aren't given as values.", "The remaining notes are on the crystal's structure and ground state.", "In its magnetic order, a distortion strains the crystal by up to 1.2%, which is averaged out in the structure that is given."]}, "run_times": {"this_property": ["r²SCAN single point with independent-particle optics (10 atoms, 560 k-points, 94 empty bands, spin-polarised): 58 min on 16 vCPUs (AMD EPYC)."]}}